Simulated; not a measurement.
{"formula": "BiRuS", "space_group": "P2_1/c", "property": "phonon spectrum", "method": {"name": "harmonic phonons by finite displacements in r²SCAN", "program": "The DFT code for the forces and phonopy 4.13 for the interpolation, with our own scripts for the force constants and sums", "known_error": "In our tests of r²SCAN on insulators without moments, the highest optical frequency at Γ, without any longitudinal shift, was typically 1.3% from the measured one (91 crystals) and the entropy at 298 K 1.2% (62), with nine in ten within about 6 and 4%, but one soft polar mode was 30% too low."}, "notes": ["The force constants are from frozen waves at 8 distinct wavevectors, on a superlattice that is at least 12 Å across.", "The LO–TO splitting is from Born charges and ε∞ found by perturbation theory with r²SCAN.", "The sums over the modes are given whether or not the crystal survives to each temperature, and leave out anharmonicity and thermal expansion.", "An instability between the calculated wavevectors could be missed, as could a weak one to a uniform strain.", "The Debye temperature is that of a Debye spectrum with the same mean frequency, and can lie far from the usual one, which rests on the sound waves.", "The dispersion's lines are in the reciprocal axes of the conventional cell, and run from Γ up to the wave that doubles the primitive cell. A point with * is interpolated, which is least sure for the lowest branches, and can make a real mode imaginary. At ζ = 0 the longitudinal modes have their shift for that direction.", "Wavevectors q are in the reciprocal axes of the conventional cell.", "The vibrations are calculated without spin–orbit coupling, which can shift them with such heavy atoms.", "The remaining notes are on the crystal's structure and ground state.", "Without spin–orbit coupling, the gap in r²SCAN of a compound of Pb, Bi or Po can be far wider than the real one, as it is in PbTe and Bi₂Te₃."], "structure": {"cell": {"a": 6.388, "b": 6.267, "c": 6.367, "beta": 111.98}, "sites": [["Bi", "4e", 0.1489, 0.1317, 0.3689], ["Ru", "4e", 0.3056, 0.52, 0.3053], ["S", "4e", 0.3571, 0.6352, 0.6742]], "relaxed_in": "r²SCAN", "starting_structure": "a guess, made by putting other elements into another crystal's structure, and relaxing or resizing it with learned potentials"}, "values": {"has_imaginary_modes": false, "highest_frequency_cm-1": 397, "optical_frequencies_at_gamma_cm-1": [78, 84, 96, 102, 105, 108, 120, 120, 126, 152, 166, 173, 174, 181, 183, 186, 187, 190, 194, 242, 244, 284, 291, 294, 294, 299, 310, 315, 326, 353, 369, 379, 397], "frequencies_at_zone_boundary_cm-1": {"q = (1/2, 0, 0)": [61, 68, 69, 70, 94, 101, 108, 109, 113, 116, 119, 121, 150, 157, 157, 181, 182, 184, 189, 196, 196, 202, 243, 247, 283, 286, 292, 294, 310, 315, 319, 324, 359, 372, 385, 393], "q = (0, 1/2, 0)": [64, 64, 71, 71, 92, 92, 104, 104, 112, 112, 125, 125, 154, 154, 165, 165, 180, 180, 193, 193, 201, 201, 239, 239, 284, 284, 294, 294, 306, 306, 323, 323, 374, 374, 388, 388], "q = (0, 0, 1/2)": [64, 64, 70, 70, 98, 98, 105, 105, 108, 108, 123, 123, 168, 168, 170, 170, 176, 176, 195, 195, 202, 202, 241, 241, 284, 284, 297, 297, 311, 311, 320, 320, 364, 364, 387, 387], "q = (1/2, 0, 1/2)": [76, 76, 80, 80, 96, 96, 103, 103, 108, 108, 124, 124, 160, 160, 173, 173, 176, 176, 198, 198, 202, 202, 236, 236, 284, 284, 292, 292, 306, 306, 323, 323, 369, 369, 391, 391], "q = (1/2, 1/2, 0)": [79, 79, 87, 87, 99, 99, 102, 102, 108, 108, 122, 122, 157, 157, 164, 164, 179, 179, 194, 194, 202, 202, 243, 243, 290, 290, 299, 299, 307, 307, 322, 322, 374, 374, 386, 386], "q = (1/2, 1/2, 1/2)": [79, 79, 87, 87, 89, 89, 98, 98, 107, 107, 131, 131, 159, 159, 176, 176, 184, 184, 192, 192, 195, 195, 243, 243, 280, 280, 294, 294, 308, 308, 323, 323, 379, 379, 384, 384], "q = (0, 1/2, 1/2)": [79, 79, 87, 87, 96, 96, 102, 102, 112, 112, 118, 118, 158, 158, 178, 178, 184, 184, 189, 189, 197, 197, 247, 247, 286, 286, 289, 289, 307, 307, 325, 325, 378, 378, 381, 381]}, "dispersion_cm-1": {"(ζ, 0, 0)": {"ζ = 0": [0, 0, 0, 78, 84, 96, 102, 105, 108, 120, 121, 126, 152, 166, 174, 181, 183, 186, 187, 189, 191, 194, 242, 244, 284, 291, 293, 294, 307, 310, 319, 326, 353, 369, 389, 397], "ζ = 1/4*": [36, 39, 67, 78, 83, 99, 100, 107, 107, 118, 120, 123, 152, 161, 176, 177, 182, 184, 187, 191, 194, 199, 244, 245, 285, 287, 294, 294, 310, 312, 318, 325, 356, 370, 387, 395], "ζ = 1/2": [61, 68, 69, 70, 94, 101, 108, 109, 113, 116, 119, 121, 150, 157, 157, 181, 182, 184, 189, 196, 196, 202, 243, 247, 283, 286, 292, 294, 310, 315, 319, 324, 359, 372, 385, 393]}, "(0, ζ, 0)": {"ζ = 0": [0, 0, 0, 78, 84, 96, 105, 105, 108, 119, 120, 126, 152, 173, 174, 176, 181, 183, 187, 190, 191, 194, 242, 244, 284, 291, 293, 295, 299, 315, 320, 326, 353, 374, 379, 397], "ζ = 1/4*": [33, 42, 65, 81, 87, 87, 98, 106, 109, 120, 120, 126, 154, 163, 169, 173, 179, 182, 189, 194, 195, 198, 240, 242, 284, 288, 293, 298, 299, 312, 321, 325, 361, 378, 378, 395], "ζ = 1/2": [64, 64, 71, 71, 92, 92, 104, 104, 112, 112, 125, 125, 154, 154, 165, 165, 180, 180, 193, 193, 201, 201, 239, 239, 284, 284, 294, 294, 306, 306, 323, 323, 374, 374, 388, 388]}, "(0, 0, ζ)": {"ζ = 0": [0, 0, 0, 78, 84, 96, 102, 105, 108, 120, 120, 126, 162, 166, 174, 181, 183, 183, 186, 187, 190, 194, 242, 244, 284, 291, 293, 294, 310, 314, 323, 326, 353, 369, 380, 397], "ζ = 1/4*": [38, 38, 66, 79, 81, 96, 103, 106, 108, 112, 123, 125, 163, 168, 174, 174, 179, 181, 189, 192, 197, 199, 241, 243, 284, 288, 294, 296, 310, 316, 318, 324, 357, 369, 382, 394], "ζ = 1/2": [64, 64, 70, 70, 98, 98, 105, 105, 108, 108, 123, 123, 168, 168, 170, 170, 176, 176, 195, 195, 202, 202, 241, 241, 284, 284, 297, 297, 311, 311, 320, 320, 364, 364, 387, 387]}}, "density_of_states": {"bin_width_cm-1": 20, "percent_of_modes": [0, 0, 1, 5, 11, 11, 4, 4, 9, 13, 2, 1, 4, 0, 11, 6, 5, 0, 5, 5]}, "mean_frequency_cm-1": 205, "mean_frequency_by_element_cm-1": {"Bi": 110, "Ru": 197, "S": 308}, "debye_temperature_of_the_mean_frequency_K": 393, "widest_gap_cm-1": 33, "branch_groups": [{"branches": 12, "range_cm-1": [0, 131], "kinetic_energy_percent": {"Bi": 86, "Ru": 11}}, {"branches": 10, "range_cm-1": [150, 206], "kinetic_energy_percent": {"Ru": 76, "Bi": 15}}, {"branches": 2, "range_cm-1": [236, 247], "kinetic_energy_percent": {"Ru": 86}}, {"branches": 8, "range_cm-1": [280, 326], "kinetic_energy_percent": {"S": 86, "Ru": 12}}, {"branches": 4, "range_cm-1": [353, 397], "kinetic_energy_percent": {"S": 89, "Ru": 10}}], "zero_point_energy_meV_per_atom": 38.1, "vibrational_free_energy_meV_per_atom": {"50 K": 38, "100 K": 35, "200 K": 19, "298 K": -8, "600 K": -129, "1000 K": -350}, "vibrational_entropy_J_per_K_mol_atoms": {"50 K": 2.7, "100 K": 9.2, "200 K": 21.2, "298 K": 29.8, "600 K": 46.4, "1000 K": 58.9}, "isochoric_heat_capacity_J_per_K_mol_atoms": {"50 K": 5.8, "100 K": 13.5, "200 K": 20.4, "298 K": 22.7, "600 K": 24.3, "1000 K": 24.7}, "isochoric_specific_heat_at_298_K_J_per_g_K": 0.199, "mean_on_site_force_constant_N_per_m": {"Bi": 168, "Ru": 253, "S": 188}, "rms_displacement_along_one_axis_at_298_K_Å": {"Bi": 0.064, "Ru": 0.057, "S": 0.066}, "rms_displacement_along_one_axis_at_0_K_Å": {"Bi": 0.029, "Ru": 0.031, "S": 0.044}, "rms_displacement_by_axis_at_298_K_Å": {"Bi": {"a": 0.065, "b": 0.063, "c": 0.065}, "Ru": {"a": 0.057, "b": 0.057, "c": 0.057}, "S": {"a": 0.065, "b": 0.065, "c": 0.065}}}, "ground_state": {"method": "r²SCAN", "program": "dft", "energy_above_hull_meV_per_atom": 0, "magnetic_order": "none"}, "notes_on_the_results": {"notes": ["The optical frequencies at Γ are without the shift of the longitudinal modes, which takes none above the highest.", "The zone's boundary is listed only where a wave doubles the cell. The softest mode there has 65% of its kinetic energy on Bi and 25% on Ru, and moves the atoms mostly along c."]}, "run_times": {"this_property": ["r²SCAN single point, 82 runs: from 14 s (12 atoms, 256 k-points) to 75 s (24 atoms, 128 k-points) on 16 vCPUs (AMD EPYC), summing to 61 min.", "r²SCAN DFPT permittivity and Born charges with their ground state (12 atoms, 180 k-points, 8×8×8 k-mesh for the density and further k-points of its own for the field's response): 3.0 min on 16 vCPUs (AMD EPYC).", "phonopy, phonon spectrum and thermal properties from given force constants (12 atoms): 4 s on 4 vCPUs (AMD EPYC).", "phonopy, phonon density of states from given force constants (12 atoms): 3 s on 4 vCPUs (AMD EPYC).", "phonopy, phonon dispersion from given force constants (12 atoms): 2 s on 4 vCPUs (AMD EPYC).", "Together these used 17 vCPU-hours."]}}